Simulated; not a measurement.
{"formula": "Cs2CdCr4O14·2H2O", "space_group": "P-1", "property": "refractive index and optical absorption", "method": {"name": "r²SCAN by independent particles, moved to HSE06's gap, without excitons, local fields, phonons or spin–orbit coupling", "program": "dft", "known_error": "In our tests on 54 crystals with direct gaps over 1.2 eV, it missed the refractive index measured below the gap by 3% on average, while Abbe numbers were about a quarter too high, and absorption near the edge was often only half the measured."}, "notes": ["The chromate ion also absorbs light below this gap, by an excitation within the ion, so the gap is no edge of absorption. The onsets and the Abbe number are then too high, and the index too low.", "The onsets share the error of HSE06's gap. We have no test on chromates, and in our tests on 35 oxides of other early transition metals with wide gaps, HSE06 lay 1.0 eV above the measured edge of absorption on average.", "Coordinates of k are in the reciprocal axes of the conventional cell.", "The remaining notes are on the crystal's structure and ground state.", "In a chromate or an alkali metal's vanadate, the gap in r²SCAN can be too wide, as four were by 15 to 23% in our tests."], "structure": {"cell": {"a": 7.542, "b": 7.968, "c": 8.042, "alpha": 90.99, "beta": 117.77, "gamma": 97.03}, "sites": [["Cs", "2i", 0.2647, 0.6679, 0.7422], ["Cd", "1a", 0, 0, 0], ["Cr", "2i", 0.262, 0.1724, 0.4944], ["Cr", "2i", 0.2894, 0.6496, 0.2436], ["O", "2i", 0.111, 0.5731, 0.2856], ["O", "2i", 0.1036, 0.1596, 0.2698], ["O", "2i", 0.1709, 0.267, 0.6101], ["O", "2i", 0.2257, 0.1879, 0.9572], ["O", "2i", 0.2344, 0.8151, 0.1246], ["O", "2i", 0.3026, 0.9897, 0.5651], ["O", "2i", 0.3356, 0.51, 0.1261], ["O", "2i", 0.5067, 0.7072, 0.4637], ["H", "2i", 0.1924, 0.2082, 0.8264], ["H", "2i", 0.2414, 0.3004, 0.0181]], "relaxed_in": "r²SCAN", "starting_structure": "a calculated one from the Materials Project"}, "values": {"refractive_index_at_long_wavelengths": 1.88, "electronic_permittivity": 3.52, "refractive_index_at_589_nm": 1.94, "refractive_index_at_589_nm_by_polarisation": {"at 39° from a": 1.88, "at 19° from c": 1.95, "at 27° from b": 1.99}, "birefringence_at_long_wavelengths": 0.1, "birefringence_at_589_nm": 0.108, "abbe_number": 19, "onset_of_direct_absorption_at_1_per_μm_eV": 4.23, "onset_above_band_gap_eV": 0.05, "onset_of_direct_absorption_at_10_per_μm_eV": 4.37, "direct_absorption_at_589_nm_per_μm": 0, "efficiency_of_an_ideal_solar_cell_0.5_μm_thick_by_direct_absorption_percent": 0.0}, "ground_state": {"method": "r²SCAN", "program": "dft", "energy_above_hull_meV_per_atom": 0, "magnetic_order": "none"}, "notes_on_the_results": {"notes": ["Every transition is moved up by 1.20 eV, which makes the least direct gap 4.20 eV, as in HSE06. That is also its band gap, to within 0.02 eV.", "The transition across r²SCAN's least direct gap, at the zone-boundary point k = (0, 0.5, −0.5), is forbidden or nearly so: its Kane energy 2|p|²/m is under 0.01 eV. The first transition at that point whose mean Kane energy is 1 eV or more lies 2.68 eV higher.", "The polarisations' onsets lie close together: their spread, from where one reaches 1 per μm to where all do, is 0.03 eV.", "Up to 11 eV, the mean ε₂, smoothed, has peaks of 5.3 at 4.9 eV, 3.1 at 5.9 eV, 4.3 at 7.0 eV and 3.7 at 7.9 eV."]}, "run_times": {"this_property": ["HSE06 single point with band energies (27 atoms, 3×3×3 k-mesh, bands at 8 k-points): 34 s on 32 vCPUs (AMD EPYC).", "r²SCAN single point with independent-particle optics, 2 runs (27 atoms, 48 k-points): 24 s (1 k-point for the optics, 65 empty bands) and 4.8 min (108 empty bands) on 16 vCPUs (AMD EPYC).", "Together these used 1.7 vCPU-hours."]}}